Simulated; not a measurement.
{"material": "amorphous Ge₃₇Se₄₄.₁Te₁₈.₉", "family": "chalcogenide glasses", "design": {"Ge": 37, "As": 0, "Sb": 0, "Si": 0, "Ga": 0, "chalcogens": {"Se": 70, "Te": 30}}, "nominal_atomic_percent": {"Ge": 37, "Se": 44.1, "Te": 18.9}, "method": "A learned potential (a NEP fitted to r²SCAN-D3) cooled 16 melts of about 400 atoms from 1400 K at 0.5 K/ps in LAMMPS. The melts were cooled under 0.1 GPa, which was then released. The densities and neighbours are the potential's, at 300 K, over the 16 that stayed amorphous. The mean coordination counts an atom's neighbours, which lie within 1.18 times the sum of the covalent radii. The neighbours are counted in the same way. The rest are means over small cells, which the potential quenched faster. r²SCAN-D3 in the DFT code relaxed the atoms without spin, in a cell whose volume the potential had set, and HSE06 was run on the result. A gap lies between a cell's highest filled and lowest empty levels at Γ. The gap without tail states leaves about four orbitals per hundred atoms out of each band. The formation energy is from the elements' crystals, with no correction. The quench is many orders of magnitude faster than any real melt's, and the glass has no hydrogen or pores, so a deposited film may be denser or lighter. This composition may crystallise or unmix when it is really melted. In tests r²SCAN-D3 lowered the potential's resting cells by 20 to 75 meV/atom, so the potential's structures are approximate.", "check_against_measurements": {"summary": "This method's density was compared with 44 bulk chalcogenide glasses. It was 5% low on average and 12% low at worst, and a change between any two was off by 4.4% (root mean square). Between like glasses of one series it did no better than keeping the volume of an atom constant. The error follows the composition, for a reason that is unchecked. Ge–As–Se glasses with at most 25% Ge and at least 60% Se were 6 to 10% too light and GeS₂ 12%, while selenides with 33 to 40% Ge were within 2%, glasses with Ga within about 3%, and tellurides 0 to 5% too light. The number density is the same quantity over the known mean mass, so it has the same errors. No deposited film was compared, and nor was any gap, formation energy or coordination number.", "properties": {"density": {"bar": "met", "least_change_taken_as_resolved": "13%"}, "number density": {"bar": "met", "least_change_taken_as_resolved": "13%"}}}, "density_g_per_cm3": {"mean": 4.549, "standard_error": 0.009}, "atoms_per_nm3": {"mean": 31.925, "standard_error": 0.063}, "mean_coordination": {"mean": 2.756, "standard_error": 0.004}, "formation_energy_ev_per_atom": {"mean": -0.112, "standard_error": 0.005}, "r2scan_gap_ev": {"mean": 0.748, "standard_error": 0.068}, "r2scan_gap_without_tail_states_ev": {"mean": 1.31, "standard_error": 0.039}, "hse06_gap_ev": {"mean": 1.095, "standard_error": 0.085}, "hse06_gap_without_tail_states_ev": {"mean": 1.74, "standard_error": 0.044}, "each_glass_density_g_per_cm3": [4.536, 4.581, 4.56, 4.53, 4.567, 4.549, 4.527, 4.607, 4.564, 4.47, 4.575, 4.483, 4.542, 4.562, 4.551, 4.59], "neighbours": {"Ge": {"Ge": {"number": 0.271, "distance_angstrom": 2.556}, "Se": {"number": 2.49, "distance_angstrom": 2.429}, "Te": {"number": 1.004, "distance_angstrom": 2.683}}, "Se": {"Ge": {"number": 2.089, "distance_angstrom": 2.429}, "Se": {"number": 0.001, "distance_angstrom": 2.491}, "Te": {"number": 0.023, "distance_angstrom": 2.635}}, "Te": {"Ge": {"number": 1.965, "distance_angstrom": 2.683}, "Se": {"number": 0.055, "distance_angstrom": 2.635}, "Te": {"number": 0.26, "distance_angstrom": 2.809}}}, "small_cells": {"asked": 6, "relaxed": 6, "with_hse06": 6, "whose_relaxation_ended_early": 0, "with_crystalline_order": 0}, "run_times": ["a learned potential's quench at 0.5 K/ps in LAMMPS, 4 melts to a run, 4 runs (399 to 401 atoms): 4,554 to 7,206 s each on 4 vCPUs (AMD EPYC, Intel Xeon).", "a learned potential's quench of 6 small cells in LAMMPS (79 atoms): 229 s on 4 vCPUs (AMD EPYC).", "r²SCAN-D3 relaxation, 6 runs (79 to 80 atoms): 132 to 393 s each on 16 vCPUs (AMD EPYC).", "r²SCAN-D3 single point, 6 runs (79 to 80 atoms): 10 to 17 s each on 16 vCPUs (AMD EPYC, Intel Xeon).", "HSE06 single point, 6 runs (79 to 80 atoms): 30 to 57 s each on 16 vCPUs (AMD EPYC, Intel Xeon)."]}